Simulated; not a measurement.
{"formula": "EuCuBi", "space_group": "P6_3/mmc", "property": "Bader charges", "method": {"name": "r²SCAN+rVV10, with Bader's analysis of the density", "program": "our DFT code", "known_error": "In our tests on over 100 crystals, our DFT code's and VASP's mean charges of an element differed by 0.01 e in the median, and by about 0.3 e at most, in perchlorates, where our DFT code's match a calculation with all the electrons."}, "notes": ["A Bader charge is not an oxidation state: in a salt it's usually smaller, and in an alloy it also counts how the atoms share the space.", "Our own script averages the atoms' charges, and gives any maximum of the density on a bond between two like atoms of a non-metal or metalloid to those atoms.", "Electrons between the atoms, as in an electride, count as an atom's unless the density has a maximum there.", "The values leave out spin–orbit coupling.", "The remaining notes are on the crystal's structure and ground state.", "r²SCAN puts Eu's filled 4f levels too high, which narrows the gap of a compound of divalent Eu or closes it, and its volume can be 5% too small."], "caution": "The crystal's structure or ground state is in some doubt; see the notes after the results.", "values": {"mean_charges_e": {"Eu": 1.31, "Cu": -0.28, "Bi": -1.03}, "mean_basin_volumes_Å3": {"Eu": 21.4, "Cu": 19.4, "Bi": 35.8}}, "structure": {"cell": {"a": 4.582, "c": 8.433}, "sites": [["Eu", "2a", 0, 0, 0], ["Cu", "2c", "1/3", "2/3", 0.25], ["Bi", "2d", "1/3", "2/3", 0.75]], "relaxed_in": "r²SCAN+rVV10", "starting_structure": "a calculated one from the Materials Project"}, "ground_state": {"method": "r²SCAN+rVV10", "program": "our DFT code", "energy_above_hull_meV_per_atom": 53, "magnetic_order": "ferromagnetic"}, "notes_on_the_results": {"notes": ["The remaining notes are on the crystal's structure and ground state.", "Spin–orbit coupling takes the ground state's density of states at the Fermi level from 0.17 to 0.32 per eV per atom.", "r²SCAN+rVV10 can choose the wrong magnetic order in a metal."]}, "run_times": {"this_property": ["Our DFT code, r²SCAN+rVV10 single point with Bader charges (6 atoms, 726 k-points, spin-polarised): 60 s on 4 vCPUs (AMD EPYC)."]}}